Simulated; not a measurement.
{"formula": "Na2MnP2O7", "space_group": "P1", "property": "electric field gradients and quadrupole couplings", "method": {"name": "r²SCAN+U (U = 1.7 eV on Mn)", "program": "dft", "known_error": "In our tests on 74 crystals, none a known magnet or with a U, 83 quadrupole couplings lay typically 10% from the measured ones, but small ones can be far off, and in four salts with nearly degenerate d orbitals Fe's Mössbauer splittings were mostly 1.6 to 3 times too large."}, "notes": ["The gradients are for atoms at rest. Vzz is the tensor's principal value of largest size. A coupling is the size of eQVzz/h, for the isotope's tabulated quadrupole moment Q (Stone, IAEA, INDC(NDS)-0833, 2021). A site's number counts its element's sites in the structure's order.", "The gradients are those of the magnetic state, whose order, uneven filling of the orbitals or slight distortion can give a site a gradient or an asymmetry that the structure's symmetry forbids. Where it makes a site's atoms differ, the largest is given. An NQR line leaves out the hyperfine field of that order, which would split it.", "The remaining notes are on the crystal's structure and ground state.", "In our tests on oxides of divalent Mn or Ni, the gap in r²SCAN with a U was mostly too narrow, by up to 1.8 eV.", "r²SCAN+U can choose the wrong magnetic order, or give one to a crystal that really has none."], "caution": "Some of these results are doubtful; see the notes after them.", "values": {"sites": {"Na1": {"Vzz_1e21_V_per_m2": 1.45, "asymmetry": 0.92, "Vzz_axis": "at 63° to its shortest bond (to O)", "isotope": "23Na", "quadrupole_coupling_size_MHz": 3.64, "highest_NQR_line_MHz": 2.06}, "Na2": {"Vzz_1e21_V_per_m2": -1.99, "asymmetry": 0.85, "Vzz_axis": "towards a neighbouring O", "isotope": "23Na", "quadrupole_coupling_size_MHz": 4.99, "highest_NQR_line_MHz": 2.78}, "Na3": {"Vzz_1e21_V_per_m2": 1.83, "asymmetry": 0.94, "Vzz_axis": "at 83° to its shortest bond (to O)", "isotope": "23Na", "quadrupole_coupling_size_MHz": 4.59, "highest_NQR_line_MHz": 2.62}, "Na4": {"Vzz_1e21_V_per_m2": -1.33, "asymmetry": 0.45, "Vzz_axis": "towards a neighbouring O", "isotope": "23Na", "quadrupole_coupling_size_MHz": 3.35, "highest_NQR_line_MHz": 1.73}, "Na5": {"Vzz_1e21_V_per_m2": 1.01, "asymmetry": 0.43, "Vzz_axis": "at 66° to its shortest bond (to O)", "isotope": "23Na", "quadrupole_coupling_size_MHz": 2.53, "highest_NQR_line_MHz": 1.3}, "Na6": {"Vzz_1e21_V_per_m2": 0.6, "asymmetry": 0.36, "Vzz_axis": "at 89° to its shortest bond (to O)", "isotope": "23Na", "quadrupole_coupling_size_MHz": 1.5, "highest_NQR_line_MHz": 0.764}, "Na7": {"Vzz_1e21_V_per_m2": 0.78, "asymmetry": 0.23, "Vzz_axis": "at 90° to its shortest bond (to O)", "isotope": "23Na", "quadrupole_coupling_size_MHz": 1.97, "highest_NQR_line_MHz": 0.993}, "Na8": {"Vzz_1e21_V_per_m2": -1.34, "asymmetry": 0.51, "Vzz_axis": "at 22° to its shortest bond (to O)", "isotope": "23Na", "quadrupole_coupling_size_MHz": 3.37, "highest_NQR_line_MHz": 1.76}, "Mn1": {"Vzz_1e21_V_per_m2": 1.18, "asymmetry": 0.35, "isotope": "55Mn", "quadrupole_coupling_size_MHz": 9.42, "highest_NQR_line_MHz": 2.76}, "Mn2": {"Vzz_1e21_V_per_m2": 3.87, "asymmetry": 0.54, "isotope": "55Mn", "quadrupole_coupling_size_MHz": 30.9, "highest_NQR_line_MHz": 8.8}, "Mn3": {"Vzz_1e21_V_per_m2": 2.95, "asymmetry": 0.81, "isotope": "55Mn", "quadrupole_coupling_size_MHz": 23.6, "highest_NQR_line_MHz": 6.44}, "Mn4": {"Vzz_1e21_V_per_m2": 0.86, "asymmetry": 0.08, "isotope": "55Mn", "quadrupole_coupling_size_MHz": 6.88, "highest_NQR_line_MHz": 2.06}, "P1": {"Vzz_1e21_V_per_m2": 4.93, "asymmetry": 0.41}, "P2": {"Vzz_1e21_V_per_m2": 5.62, "asymmetry": 0.32}, "P3": {"Vzz_1e21_V_per_m2": 5.97, "asymmetry": 0.1}, "P4": {"Vzz_1e21_V_per_m2": 5.39, "asymmetry": 0.1}, "P5": {"Vzz_1e21_V_per_m2": 7.37, "asymmetry": 0.13}, "P6": {"Vzz_1e21_V_per_m2": 7.28, "asymmetry": 0.17}, "P7": {"Vzz_1e21_V_per_m2": 6.12, "asymmetry": 0.13}, "P8": {"Vzz_1e21_V_per_m2": 5.72, "asymmetry": 0.11}, "O1": {"Vzz_1e21_V_per_m2": 8.46, "asymmetry": 0.23, "isotope": "17O", "quadrupole_coupling_size_MHz": 5.24, "highest_NQR_line_MHz": 1.55}, "O2": {"Vzz_1e21_V_per_m2": 8.58, "asymmetry": 0.25, "isotope": "17O", "quadrupole_coupling_size_MHz": 5.31, "highest_NQR_line_MHz": 1.57}, "O3": {"Vzz_1e21_V_per_m2": 8.57, "asymmetry": 0.34, "isotope": "17O", "quadrupole_coupling_size_MHz": 5.3, "highest_NQR_line_MHz": 1.56}, "O4": {"Vzz_1e21_V_per_m2": 8.68, "asymmetry": 0.13, "isotope": "17O", "quadrupole_coupling_size_MHz": 5.37, "highest_NQR_line_MHz": 1.61}, "O5": {"Vzz_1e21_V_per_m2": 8.59, "asymmetry": 0.26, "isotope": "17O", "quadrupole_coupling_size_MHz": 5.32, "highest_NQR_line_MHz": 1.57}, "O6": {"Vzz_1e21_V_per_m2": 8.38, "asymmetry": 0.14, "isotope": "17O", "quadrupole_coupling_size_MHz": 5.18, "highest_NQR_line_MHz": 1.55}, "O7": {"Vzz_1e21_V_per_m2": 8.08, "asymmetry": 0.18, "isotope": "17O", "quadrupole_coupling_size_MHz": 5.0, "highest_NQR_line_MHz": 1.49}, "O8": {"Vzz_1e21_V_per_m2": 8.15, "asymmetry": 0.29, "isotope": "17O", "quadrupole_coupling_size_MHz": 5.04, "highest_NQR_line_MHz": 1.49}, "O9": {"Vzz_1e21_V_per_m2": 8.78, "asymmetry": 0.08, "isotope": "17O", "quadrupole_coupling_size_MHz": 5.44, "highest_NQR_line_MHz": 1.63}, "O10": {"Vzz_1e21_V_per_m2": 13.3, "asymmetry": 0.38, "isotope": "17O", "quadrupole_coupling_size_MHz": 8.26, "highest_NQR_line_MHz": 2.41}, "O11": {"Vzz_1e21_V_per_m2": 8.57, "asymmetry": 0.15, "isotope": "17O", "quadrupole_coupling_size_MHz": 5.3, "highest_NQR_line_MHz": 1.58}, "O12": {"Vzz_1e21_V_per_m2": 8.56, "asymmetry": 0.35, "isotope": "17O", "quadrupole_coupling_size_MHz": 5.3, "highest_NQR_line_MHz": 1.55}, "O13": {"Vzz_1e21_V_per_m2": 12.1, "asymmetry": 0.54, "isotope": "17O", "quadrupole_coupling_size_MHz": 7.5, "highest_NQR_line_MHz": 2.14}, "O14": {"Vzz_1e21_V_per_m2": 8.28, "asymmetry": 0.22, "isotope": "17O", "quadrupole_coupling_size_MHz": 5.12, "highest_NQR_line_MHz": 1.52}, "O15": {"Vzz_1e21_V_per_m2": 8.73, "asymmetry": 0.19, "isotope": "17O", "quadrupole_coupling_size_MHz": 5.4, "highest_NQR_line_MHz": 1.61}, "O16": {"Vzz_1e21_V_per_m2": 8.98, "asymmetry": 0.32, "isotope": "17O", "quadrupole_coupling_size_MHz": 5.56, "highest_NQR_line_MHz": 1.64}, "O17": {"Vzz_1e21_V_per_m2": 8.64, "asymmetry": 0.15, "isotope": "17O", "quadrupole_coupling_size_MHz": 5.35, "highest_NQR_line_MHz": 1.6}, "O18": {"Vzz_1e21_V_per_m2": 9.04, "asymmetry": 0.22, "isotope": "17O", "quadrupole_coupling_size_MHz": 5.6, "highest_NQR_line_MHz": 1.66}, "O19": {"Vzz_1e21_V_per_m2": 8.39, "asymmetry": 0.24, "isotope": "17O", "quadrupole_coupling_size_MHz": 5.2, "highest_NQR_line_MHz": 1.54}, "O20": {"Vzz_1e21_V_per_m2": 12.1, "asymmetry": 0.52, "isotope": "17O", "quadrupole_coupling_size_MHz": 7.52, "highest_NQR_line_MHz": 2.15}, "O21": {"Vzz_1e21_V_per_m2": 8.42, "asymmetry": 0.33, "isotope": "17O", "quadrupole_coupling_size_MHz": 5.21, "highest_NQR_line_MHz": 1.53}, "O22": {"Vzz_1e21_V_per_m2": 13.1, "asymmetry": 0.46, "isotope": "17O", "quadrupole_coupling_size_MHz": 8.12, "highest_NQR_line_MHz": 2.35}, "O23": {"Vzz_1e21_V_per_m2": 8.49, "asymmetry": 0.09, "isotope": "17O", "quadrupole_coupling_size_MHz": 5.25, "highest_NQR_line_MHz": 1.57}, "O24": {"Vzz_1e21_V_per_m2": 8.67, "asymmetry": 0.09, "isotope": "17O", "quadrupole_coupling_size_MHz": 5.37, "highest_NQR_line_MHz": 1.61}, "O25": {"Vzz_1e21_V_per_m2": 8.5, "asymmetry": 0.29, "isotope": "17O", "quadrupole_coupling_size_MHz": 5.26, "highest_NQR_line_MHz": 1.55}, "O26": {"Vzz_1e21_V_per_m2": 8.11, "asymmetry": 0.19, "isotope": "17O", "quadrupole_coupling_size_MHz": 5.02, "highest_NQR_line_MHz": 1.5}, "O27": {"Vzz_1e21_V_per_m2": 8.51, "asymmetry": 0.12, "isotope": "17O", "quadrupole_coupling_size_MHz": 5.27, "highest_NQR_line_MHz": 1.57}, "O28": {"Vzz_1e21_V_per_m2": 8.62, "asymmetry": 0.33, "isotope": "17O", "quadrupole_coupling_size_MHz": 5.34, "highest_NQR_line_MHz": 1.57}}}, "structure": {"cell": {"a": 6.662, "b": 9.561, "c": 11.008, "alpha": 64.92, "beta": 86.01, "gamma": 73.06}, "sites": [["Na", "1a", 0, 0, 0], ["Na", "1a", -0.0437, 0.6092, 0.3264], ["Na", "1a", 0.2207, 0.3972, 0.6029], ["Na", "1a", 0.336, 0.6526, 0.833], ["Na", "1a", 0.4415, 0.987, 0.9078], ["Na", "1a", 0.5581, 0.6917, 0.482], ["Na", "1a", 0.6293, 0.3131, 0.4396], ["Na", "1a", 0.7457, 0.357, 0.0553], ["Mn", "1a", 0.242, 1.001, 0.2289], ["Mn", "1a", 0.3131, 0.3926, 0.1841], ["Mn", "1a", 0.8636, 0.6016, 0.7505], ["Mn", "1a", 0.9451, 0.996, 0.7039], ["P", "1a", 0.0168, 0.7961, 0.5051], ["P", "1a", 0.1692, 0.1989, 0.4287], ["P", "1a", 0.2983, 0.3055, 0.9202], ["P", "1a", 0.4659, 0.944, 0.6553], ["P", "1a", 0.5132, 0.6813, 0.1667], ["P", "1a", 0.6702, 0.3147, 0.7591], ["P", "1a", 0.7175, 0.0455, 0.2805], ["P", "1a", 0.8936, 0.6828, 0.0121], ["O", "1a", 0.0396, 0.7892, 0.6456], ["O", "1a", 0.031, 0.5759, 0.1403], ["O", "1a", 0.1531, 0.2019, 0.2895], ["O", "1a", 0.1616, 0.4286, 0.7945], ["O", "1a", 0.2063, 0.8123, 0.4226], ["O", "1a", 0.2158, 0.1644, 0.0062], ["O", "1a", 0.2346, 0.3465, 0.4142], ["O", "1a", 0.2874, 0.9444, 0.7507], ["O", "1a", 0.3201, 0.8257, 0.1395], ["O", "1a", 0.3639, 0.0425, 0.5043], ["O", "1a", 0.3645, 0.3859, -0.0032], ["O", "1a", 0.4829, 0.5636, 0.1159], ["O", "1a", 0.5104, 0.2219, 0.8634], ["O", "1a", 0.5639, 0.3996, 0.6193], ["O", "1a", 0.5688, 0.7747, 0.6653], ["O", "1a", 0.57, 0.9535, 0.2755], ["O", "1a", 0.6139, 0.0279, 0.675], ["O", "1a", 0.6113, 0.2164, 0.266], ["O", "1a", 0.6164, 0.6002, 0.3071], ["O", "1a", 0.6767, 0.7697, 0.0613], ["O", "1a", 0.6968, 0.4298, 0.8145], ["O", "1a", 0.826, 0.9551, 0.4318], ["O", "1a", 0.8422, 0.5877, 0.9444], ["O", "1a", 0.868, 0.1771, 0.7803], ["O", "1a", 0.895, 0.0427, 0.185], ["O", "1a", 0.9463, 0.6502, 0.5199], ["O", "1a", 0.9738, 0.8208, 0.9159], ["O", "1a", 0.979, 0.1798, 0.5096]], "relaxed_in": "r²SCAN+U (U = 1.7 eV on Mn)", "starting_structure": "a calculated one from the Materials Project"}, "ground_state": {"method": "r²SCAN+U", "program": "dft", "energy_above_hull_meV_per_atom": 2, "magnetic_order": "ferrimagnetic"}, "notes_on_the_results": {"notes": ["Where the asymmetry is near 1, Vzz's sign and axis say little.", "The remaining notes are on the crystal's structure and ground state.", "The crystal's relaxation moved far from the starting structure.", "Its opposed Mn moments are equal, as in an antiferromagnet, and it counts as ferrimagnetic only because no symmetry relates their sites."]}, "run_times": {"this_property": ["r²SCAN+U single point with electric field gradients (48 atoms, 96 k-points, spin-polarised): 3.5 min on 16 vCPUs (AMD EPYC)."]}}